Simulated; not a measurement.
{"material": "amorphous SiO₂/largely crystalline HfO₂ with an oxide layer of 75% Ta and 25% Nb", "family": "dipole layers between amorphous silica and largely crystalline hafnia", "design": {"dopant": "Ta", "codopant": "Nb", "share": 25}, "added_cations_1e14_per_cm2": {"Nb": 1.81, "Ta": 5.44}, "method": "Learned potentials made this structure. NEP89 quenched the two films, and PET-MAD relaxed them, and then, with every mass set to 25 u, melted the middle of the stack at 5000 K, held it at 3200 K for 4.5 ps, cooled it to 1400 K in 9 ps and then to 100 K, and relaxed it. r²SCAN at 500 eV (PAW, Γ point, dipole correction) then relaxed it for up to 12 steps, towards 0.12 eV/Å. Atoms tagged 0 stayed where the potentials put them, and those tagged 2 moved as one body. The undoped stacks' and crystalline oxides' values were calculated beforehand in the DFT code, with the same PAW files. A threshold shift is the vacuum step of a blank, which is the same stack with a layer of HfO₂, less this stack's.", "check_against_measurements": "This method missed its check: for six elements, differences between mean shifts were 0.32 V off, where 0.25 was allowed and predicting no change gives 0.44. That supports a large change's direction, and not its size. The other quantities are unchecked. No measured shift was compared for Nb.", "limits": "There is no silicon channel, gate metal or fixed charge, and the layer was put at the interface by hand. The potentials have no explicit long-range electrostatics. PET-MAD's energies favour large dipoles more than r²SCAN's do, so it probably exaggerates differences between layers. The slab's free faces can set its gap. The melt's height is fixed by an assumed volume for each oxide, which the added thickness mostly repeats.", "note": "This is one small glass. Its step scatters from glass to glass by 0.6 to 1.2 V, depending on the layer, so only the mean of many is a prediction. A state's shares are as the DFT code divides it among the atoms, and another division would give other shares.", "zero_of_the_shifts": "The blank only adds HfO₂ to HfO₂, which should shift nothing, yet its vacuum step lies 0.26 ± 0.05 V from that of the stack with no layer, for an unknown cause. So the zero of these shifts is unsure by about that much, and those from the blank were mostly more negative than the measured ones. This layer's mean shift is negative from the blank and positive from the stack with no layer, so the calculation doesn't show which way it moves a threshold.", "threshold_shift_of_all_cells_V": {"mean": -0.196, "standard_error": 0.076, "cells": 127, "mean_from_the_stack_with_no_layer": 0.067}, "r2SCAN": {"vacuum_step_hafnia_less_silica_eV": -1.632, "slab_gap_eV": 3.591, "highest_filled_state_shares": {"O": 0.95, "Si": 0.01, "Hf": 0.03, "Ta": 0.01, "Nb": 0.0}, "lowest_empty_state_shares": {"O": 0.31, "Si": 0.0, "Hf": 0.02, "Ta": 0.11, "Nb": 0.55}, "threshold_shift_V": 0.666, "largest_force_left_eV_per_angstrom": 0.107, "dopants": {"Nb": {"effective_coordination_number": 5.5, "oxygen_bond_angstrom": 1.986, "share_of_its_oxygens_on_Si": 0.08, "share_of_its_oxygens_on_Hf": 0.75}, "Ta": {"effective_coordination_number": 5.14, "oxygen_bond_angstrom": 1.95, "share_of_its_oxygens_on_Si": 0.38, "share_of_its_oxygens_on_Hf": 0.52}}, "Si_O_Si_bridges": 40, "oxygens_on_one_Si": 16, "O_O_bonds": 0}, "HSE06_on_that_structure": {"vacuum_step_hafnia_less_silica_eV": -1.793, "slab_gap_eV": 4.722}, "structure_from_the_learned_potentials": {"cell_angstrom": [10.5, 10.5, 30.0], "elements": "O Si Si Si O O O Si O O O O O O O Si O O Si Si O O Si O O Si O O Si O Si O Si O Si O O O Si O O O O O Si Si O O O Si O O O O Si O O Si O O O O O Si O Si O Si Si Si O O O O Hf O O O Hf Hf O Hf O Hf Hf O O Hf O O O O Hf O O O O Hf Hf O O O Hf O O Hf O O O O Hf O Hf Hf O O Hf Hf Hf O O O O O O O O O Hf O O Hf Hf Hf Hf O O O O Hf O O O O O O Ta O O Ta O O O O O Ta Nb O O O Ta Ta O O O Ta O O O Nb O O", "tags": "0001010110010101001110110111000101111000000100001001010101111010110001011212121111122222121211121222222211212221121212112122121111212212112221111111111111111111111111111111", "positions_angstrom": [[7.743, 0.365, 5.738], [9.655, 6.299, 8.356], [7.18, 1.645, 6.613], [8.005, 6.858, 11.159], [1.966, 5.513, 5.94], [2.413, 3.343, 9.838], [10.245, 7.582, 7.571], [2.886, 9.641, 10.356], [2.838, 0.739, 10.619], [6.762, 8.245, 5.543], [7.498, 1.3, 8.191], [8.818, 5.601, 14.026], [8.402, 5.485, 7.706], [8.603, 1.924, 11.582], [0.429, 5.288, 8.278], [9.99, 2.436, 12.269], [3.124, 0.401, 6.964], [3.268, 7.054, 7.702], [2.438, 7.749, 12.57], [3.867, 4.216, 14.372], [6.556, 7.658, 11.013], [9.973, 4.476, 5.986], [4.933, 7.591, 10.936], [8.437, 10.102, 12.74], [5.882, 6.712, 7.53], [8.694, 8.726, 13.541], [7.468, 5.428, 11.781], [7.33, 10.36, 10.316], [1.796, 0.036, 7.834], [5.55, 1.588, 6.413], [4.544, 6.226, 8.289], [3.978, 7.266, 12.235], [3.195, 3.532, 8.38], [8.983, 6.704, 9.833], [10.148, 2.383, 15.308], [10.077, 1.836, 13.781], [7.439, 8.331, 14.554], [1.057, 1.199, 8.728], [6.973, 10.341, 8.74], [4.412, 6.795, 5.404], [4.245, 4.676, 7.906], [9.366, 8.758, 5.552], [4.045, 2.17, 8.489], [6.277, 0.985, 12.53], [7.913, 9.271, 6.132], [8.308, 4.665, 6.308], [7.144, 5.593, 5.505], [2.264, 9.379, 8.879], [6.931, 5.474, 15.525], [2.872, 6.86, 6.124], [5.365, 10.351, 8.382], [4.613, 6.406, 9.872], [7.734, 9.245, 7.781], [4.392, 9.038, 10.449], [6.051, 6.814, 5.919], [6.028, 2.524, 15.956], [7.751, 3.126, 6.282], [7.651, 0.602, 11.754], [2.003, 8.839, 11.463], [8.811, 5.985, 19.365], [10.267, 4.041, 12.482], [1.903, 3.441, 7.368], [8.399, 4.367, 17.4], [0.908, 4.65, 6.845], [4.177, 2.638, 14.097], [1.428, 0.835, 16.907], [0.64, 10.018, 6.863], [0.274, 8.526, 6.372], [4.538, 0.976, 7.531], [1.744, 1.854, 10.106], [1.712, 7.989, 5.734], [0.661, 1.95, 11.281], [0.231, 2.526, 19.176], [2.232, 5.717, 22.775], [10.343, 9.17, 20.28], [10.205, 2.222, 22.568], [1.113, 2.03, 15.909], [2.233, 9.218, 22.778], [2.037, 2.306, 20.12], [4.705, 5.528, 20.232], [6.458, 0.531, 20.974], [10.431, 5.558, 20.453], [2.768, 0.01, 16.422], [3.699, 9.216, 24.175], [6.363, 0.473, 23.073], [7.478, 2.224, 22.776], [4.95, 5.722, 22.591], [6.363, 7.471, 23.074], [3.692, 0.978, 20.347], [4.994, 0.47, 24.548], [4.073, 4.777, 15.865], [7.809, 3.973, 24.592], [7.251, 1.55, 17.123], [6.244, 4.067, 20.865], [1.154, 3.968, 21.019], [7.476, 9.223, 22.778], [0.267, 10.257, 16.923], [3.698, 2.216, 24.175], [8.955, 2.222, 24.156], [10.248, 7.472, 24.523], [7.807, 0.474, 24.591], [10.204, 5.721, 22.568], [3.698, 5.716, 24.173], [4.95, 9.222, 22.592], [0.748, 7.427, 20.954], [3.915, 0.124, 18.336], [2.55, 7.466, 24.592], [6.852, 0.286, 15.407], [2.551, 3.967, 24.591], [4.994, 7.468, 24.549], [1.119, 0.467, 23.056], [6.0, 5.078, 18.612], [0.207, 8.308, 16.319], [1.119, 3.966, 23.054], [2.222, 1.395, 18.252], [2.55, 0.466, 24.596], [5.369, 2.186, 20.321], [8.955, 5.72, 24.156], [9.474, 2.038, 20.483], [0.358, 6.336, 15.353], [10.249, 3.968, 24.524], [5.778, 7.387, 20.899], [10.246, 0.471, 24.524], [4.994, 3.97, 24.55], [5.245, 9.38, 19.341], [4.951, 2.223, 22.592], [2.705, 9.153, 19.361], [7.056, 3.116, 13.685], [4.154, 8.663, 20.786], [3.212, 6.922, 20.554], [2.233, 2.215, 22.778], [7.267, 9.54, 19.727], [1.118, 7.468, 23.054], [8.954, 9.221, 24.156], [5.278, 6.012, 16.825], [7.478, 5.722, 22.777], [8.834, 7.642, 12.311], [8.94, 4.002, 20.763], [7.809, 7.471, 24.59], [6.363, 3.972, 23.074], [10.204, 9.221, 22.568], [3.764, 3.644, 20.112], [0.871, 0.629, 20.927], [0.353, 8.249, 18.512], [6.575, 7.513, 17.482], [1.211, 5.723, 18.872], [5.742, 1.528, 14.307], [8.96, 0.198, 19.883], [1.304, 6.586, 12.637], [6.655, 8.874, 16.239], [5.385, 1.519, 18.414], [2.462, 8.416, 14.057], [7.483, 9.989, 17.714], [9.002, 7.258, 16.715], [2.292, 4.494, 13.968], [0.568, 5.238, 13.76], [2.152, 7.303, 18.685], [4.966, 9.688, 16.833], [3.927, 6.418, 18.304], [8.969, 1.893, 16.261], [3.659, 9.116, 15.351], [6.957, 4.903, 13.56], [10.198, 4.012, 15.301], [9.967, 8.842, 14.522], [8.594, 8.297, 20.381], [7.752, 4.471, 19.222], [7.694, 2.458, 19.13], [2.252, 7.911, 16.786], [4.488, 10.39, 14.31], [8.93, 5.564, 15.983], [5.044, 5.01, 13.5], [4.954, 7.68, 15.487]]}, "structure_after_r2SCAN": {"cell_angstrom": [10.5, 10.5, 30.0], "elements": "O Si Si Si O O O Si O O O O O O O Si O O Si Si O O Si O O Si O O Si O Si O Si O Si O O O Si O O O O O Si Si O O O Si O O O O Si O O Si O O O O O Si O Si O Si Si Si O O O O Hf O O O Hf Hf O Hf O Hf Hf O O Hf O O O O Hf O O O O Hf Hf O O O Hf O O Hf O O O O Hf O Hf Hf O O Hf Hf Hf O O O O O O O O O Hf O O Hf Hf Hf Hf O O O O Hf O O O O O O Ta O O Ta O O O O O Ta Nb O O O Ta Ta O O O Ta O O O Nb O O", "tags": "0001010110010101001110110111000101111000000100001001010101111010110001011212121111122222121211121222222211212221121212112122121111212212112221111111111111111111111111111111", "positions_angstrom": [[7.743, 0.365, 5.738], [9.655, 6.299, 8.356], [7.18, 1.645, 6.613], [8.067, 6.778, 11.131], [1.966, 5.513, 5.94], [2.432, 3.326, 9.844], [10.245, 7.582, 7.571], [2.966, 9.606, 10.322], [2.982, 0.709, 10.532], [6.762, 8.245, 5.543], [7.498, 1.3, 8.191], [9.026, 5.414, 13.916], [8.402, 5.485, 7.706], [8.751, 1.797, 11.467], [0.429, 5.288, 8.278], [10.119, 2.287, 12.196], [3.124, 0.401, 6.964], [3.268, 7.054, 7.702], [2.503, 7.689, 12.523], [4.04, 4.003, 14.253], [6.619, 7.58, 11.055], [9.973, 4.476, 5.986], [5.002, 7.541, 10.937], [8.615, 9.978, 12.637], [5.882, 6.712, 7.53], [8.878, 8.602, 13.436], [7.589, 5.313, 11.685], [7.42, 10.25, 10.271], [1.796, 0.036, 7.834], [5.55, 1.588, 6.413], [4.544, 6.226, 8.289], [4.059, 7.231, 12.243], [3.195, 3.532, 8.38], [9.014, 6.7, 9.804], [10.388, 2.205, 15.202], [10.196, 1.674, 13.69], [7.617, 8.157, 14.4], [1.057, 1.199, 8.728], [6.973, 10.341, 8.74], [4.412, 6.795, 5.404], [4.245, 4.676, 7.906], [9.366, 8.758, 5.552], [4.045, 2.17, 8.489], [6.432, 0.852, 12.422], [7.913, 9.271, 6.132], [8.308, 4.665, 6.308], [7.144, 5.593, 5.505], [2.264, 9.379, 8.879], [7.146, 5.289, 15.393], [2.872, 6.86, 6.124], [5.365, 10.351, 8.382], [4.651, 6.37, 9.872], [7.734, 9.245, 7.781], [4.461, 8.972, 10.408], [6.051, 6.814, 5.919], [6.277, 2.339, 15.825], [7.751, 3.126, 6.282], [7.812, 0.48, 11.674], [2.09, 8.815, 11.447], [9.109, 5.689, 19.11], [10.409, 3.887, 12.361], [1.903, 3.441, 7.368], [8.592, 4.105, 17.182], [0.908, 4.65, 6.845], [4.358, 2.426, 13.992], [1.729, 0.64, 16.71], [0.64, 10.018, 6.863], [0.274, 8.526, 6.372], [4.538, 0.976, 7.531], [1.839, 1.803, 10.078], [1.712, 7.989, 5.734], [0.822, 1.758, 11.296], [0.503, 2.246, 18.958], [2.543, 5.435, 22.547], [10.629, 8.898, 20.06], [10.516, 1.94, 22.341], [1.386, 1.824, 15.704], [2.544, 8.935, 22.55], [2.331, 2.047, 19.907], [4.979, 5.253, 20.032], [6.741, 0.247, 20.76], [10.705, 5.27, 20.226], [3.07, -0.186, 16.237], [4.01, 8.934, 23.948], [6.674, 0.191, 22.846], [7.789, 1.942, 22.548], [5.261, 5.44, 22.364], [6.674, 7.189, 22.846], [3.983, 0.715, 20.151], [5.304, 0.188, 24.32], [4.238, 4.527, 15.76], [8.12, 3.691, 24.364], [7.498, 1.32, 16.952], [6.548, 3.798, 20.651], [1.443, 3.695, 20.795], [7.786, 8.941, 22.551], [0.586, 10.045, 16.774], [4.009, 1.934, 23.948], [9.266, 1.939, 23.928], [10.559, 7.19, 24.295], [8.118, 0.192, 24.363], [10.515, 5.438, 22.341], [4.008, 5.434, 23.946], [5.261, 8.94, 22.364], [1.066, 7.14, 20.698], [4.174, -0.136, 18.152], [2.861, 7.184, 24.364], [7.071, 0.084, 15.283], [2.862, 3.684, 24.364], [5.305, 7.186, 24.321], [1.43, 0.184, 22.829], [6.262, 4.821, 18.417], [0.488, 8.106, 16.128], [1.43, 3.684, 22.826], [2.537, 1.201, 18.043], [2.861, 0.184, 24.369], [5.662, 1.906, 20.116], [9.266, 5.438, 23.928], [9.756, 1.75, 20.265], [0.607, 6.144, 15.226], [10.56, 3.686, 24.296], [6.098, 7.147, 20.681], [10.557, 0.189, 24.296], [5.305, 3.688, 24.322], [5.508, 9.124, 19.143], [5.262, 1.941, 22.365], [2.954, 8.905, 19.203], [7.24, 2.947, 13.567], [4.434, 8.403, 20.583], [3.508, 6.658, 20.388], [2.544, 1.933, 22.55], [7.538, 9.197, 19.553], [1.429, 7.185, 22.826], [9.265, 8.939, 23.928], [5.493, 5.772, 16.659], [7.788, 5.44, 22.549], [8.986, 7.505, 12.236], [9.231, 3.719, 20.551], [8.12, 7.189, 24.363], [6.674, 3.69, 22.847], [10.515, 8.939, 22.341], [4.064, 3.375, 19.916], [1.166, 0.364, 20.704], [0.612, 7.972, 18.293], [6.787, 7.271, 17.378], [1.486, 5.439, 18.653], [5.923, 1.323, 14.204], [9.216, -0.111, 19.731], [1.432, 6.467, 12.512], [6.931, 8.628, 16.137], [5.656, 1.246, 18.214], [2.497, 8.291, 14.038], [7.77, 9.736, 17.563], [9.209, 7.119, 16.498], [2.484, 4.301, 13.794], [0.768, 5.067, 13.61], [2.409, 7.036, 18.537], [5.223, 9.417, 16.667], [4.184, 6.151, 18.161], [9.254, 1.67, 16.175], [3.91, 8.858, 15.198], [7.118, 4.727, 13.451], [10.447, 3.836, 15.188], [10.166, 8.698, 14.384], [8.913, 7.973, 20.167], [8.015, 4.192, 19.029], [7.979, 2.183, 18.946], [2.556, 7.693, 16.656], [4.73, 10.143, 14.161], [9.164, 5.374, 15.844], [5.207, 4.821, 13.396], [5.186, 7.416, 15.323]]}, "run_times": ["melt and quench of 2 cells with the learned potential PET-MAD, 64 runs (172 atoms): 3,466 to 6,627 s each on 4 vCPUs (AMD EPYC, Intel Xeon).", "r²SCAN relaxation, 128 runs (172 atoms): 137 to 808 s each on 16 vCPUs (AMD EPYC, Intel Xeon).", "HSE06 single point, 4 runs (172 atoms): 474 to 618 s each on 16 vCPUs (AMD EPYC)."]}